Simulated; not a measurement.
{"formula": "CuSn2TeS3", "space_group": "R-3m", "property": "spin–orbit splittings at the band edges", "method": {"name": "r²SCAN with spin–orbit coupling", "program": "dft", "known_error": "In our tests on 11 semiconductors with no atom heavier than tellurium, r²SCAN's split-off energies were typically 5% under the measured ones (in Carrier and Wei, arXiv:cond-mat/0403409), while its gaps are usually too narrow, and its spin splittings have had only one test against measurement (Sakano et al., arXiv:1205.3005)."}, "notes": ["The bands, and so the gap, were made self-consistent with spin–orbit coupling, with no atom moved.", "The crystal has an inversion, which with time reversal keeps every level twofold, so no band's spins are split.", "Coordinates of k are in the reciprocal axes of the conventional cell.", "The remaining notes are on the crystal's structure and ground state.", "r²SCAN+rVV10 puts Cu's and Ag's filled d levels too high, so such a compound's gap is typically 0.6 to 1.1 eV too narrow, and can close."], "structure": {"cell": {"a": 7.6, "c": 20.233}, "sites": [["Cu", "6c", 0, 0, 0.4336], ["Sn", "3a", 0, 0, 0], ["Sn", "9d", 0.5, 0, 0.5], ["Te", "6c", 0, 0, 0.2602], ["S", "18h", 0.1628, 0.8372, 0.0962]], "relaxed_in": "r²SCAN+rVV10", "starting_structure": "a calculated one from the Alexandria database"}, "values": {"r²SCAN_gap_without_the_coupling_eV": 0.19, "r²SCAN_gap_with_the_coupling_eV": 0.18, "valence_top_at": "near k = (0.19, 0.19, 1.5)", "conduction_bottom_at": "Γ", "valence_spin_splitting_meV": 0, "valence_spin_splitting_coefficient_α_eV_Å": 0, "conduction_spin_splitting_meV": 0, "conduction_spin_splitting_coefficient_α_eV_Å": 0}, "ground_state": {"method": "r²SCAN+rVV10", "program": "dft", "energy_above_hull_meV_per_atom": 51, "magnetic_order": "none"}, "notes_on_the_results": {"notes": ["Without the coupling, neither edge is a threefold level that lies clear of the other bands, so no split-off energy is given."]}, "run_times": {"this_property": ["r²SCAN single point, 2 runs (14 atoms): 8 s (3×3×3 k-mesh) and 15 s (5×5×5 k-mesh) on 4 vCPUs (AMD EPYC).", "r²SCAN single point with band energies, 2 runs (14 atoms, 4×4×4 k-mesh): 10 s (bands at 61 k-points) and 10 s (bands at 40 k-points) on 16 vCPUs (AMD EPYC).", "r²SCAN single point with band energies, 2 runs (14 atoms, 4×4×4 k-mesh): 13 s (bands at 15 k-points) and 19 s (bands at 30 k-points) on 4 vCPUs (AMD EPYC).", "r²SCAN+SOC single point with band energies (14 atoms, 4×4×4 k-mesh, with a search for the band edges over many further k-points): 17 s on 16 vCPUs (AMD EPYC).", "Together these used 14 vCPU-minutes."]}}